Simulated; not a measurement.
{"formula": "LaNiN", "space_group": "P4_2/mmc", "property": "optical response and colour of a metal", "method": {"name": "r²SCAN", "program": "dft", "known_error": "In our tests on 21 metals, its reflectance near 633 nm missed the measured one by 4 percentage points in the median, but by 19 to 28 in copper, TiN and AuAl₂, and in an earlier test by 38 in VN."}, "notes": ["The spectrum is that of independent particles, without local fields or spin–orbit coupling. The free electrons' damping isn't calculated, but taken as 0.1 eV. The transitions between bands are smeared by 0.1 eV, and their lifetimes, which would smooth peaks and dips, are left out.", "A reflectance is a flat surface's at normal incidence, and the colour is that of its mirror reflection in daylight. They and ε are means over polarisations. The film is free-standing and has that mean ε, and the sunlight is AM1.5G. The sphere is far smaller than the wavelength, and a value for a range is a mean over photon energy.", "r²SCAN misplaces the f levels of La, so the transitions from or to them are unreliable.", "The lowest plasmon is taken as the first energy at which ε₁ rises through zero with an ε₂ under 2, or under 5 if that zero is sharp. The strongest peak of energy loss can lie far higher. Over 8 eV ε₁ often grazes zero, so the plasmon can be many eV wide, and another zero could have counted. Its energy hasn't been tested against measurement."], "structure": {"cell": {"a": 3.69, "c": 7.244}, "sites": [["La", "2e", 0, 0, 0.25], ["Ni", "2b", 0.5, 0.5, 0], ["N", "2c", 0, 0.5, 0]], "relaxed_in": "r²SCAN", "starting_structure": "a calculated one, made by putting other elements into a structure from the Materials Project or the Crystallography Open Database and relaxing it with the learned potential PET-OMat"}, "values": {"unscreened_plasma_energy_of_free_electrons_eV": 1.81, "least_unscreened_plasma_energy_over_polarisations_eV": 1.67, "polarisation_of_plasmon_and_onset": "along c", "lowest_plasmon_eV": 12.63, "interband_onset_eV": null, "reflectance_percent": {"450 nm": 42, "550 nm": 45, "633 nm": 48, "650 nm": 48}, "permittivity_at_633_nm": {"ε1": 4.3, "ε2": 15}, "interband_ε2": {"0.5 eV": 30, "0.75 eV": 24, "1 eV": 16, "1.25 eV": 12, "1.5 eV": 13, "2 eV": 14, "3 eV": 8.2, "5 eV": 6.5}, "colour_CIELAB": {"L*": 73, "a*": 2, "b*": 4, "C*": 4}, "sunlight_absorbed_by_an_opaque_piece_percent": 56, "daylight_through_a_10_nm_film_percent": 31, "width_of_hyperbolic_range_eV": 0.0, "absorption_of_a_small_sphere_in_water_um2_per_um3": {"400 to 700 nm": 19, "700 to 1350 nm": 6.1}, "mean_interband_ε2_from_800_to_2500_nm": 18}, "ground_state": {"method": "r²SCAN", "program": "dft", "energy_above_hull_meV_per_atom": 89, "magnetic_order": "none"}, "notes_on_the_results": {"notes": ["The free electrons' plasma energy is 1.81 eV (1.7 across c and 2.1 along c). The plasmon is given for light polarised along c, where the crystal conducts best. That polarisation's ε₁ first rises through zero at 0.45 eV, but with an ε₂ of 34 that is too damped to count as a plasmon. The lowest zero that is sharp, or has little loss, is the plasmon at 12.63 eV.", "Up to 8 eV, the mean ε₂ of the transitions between bands has local peaks of 17 at 1.8 eV and 7.3 at 5.2 eV. For light polarised along c, the ε₂ of the transitions between bands is already over 1 at 0.3 eV, the lowest energy that is looked at, so no onset is given. A clear window, in which it stays under 1 just above the plasmon, is looked for only where the plasmon lies under 5 eV.", "At 633 nm, by axis, ε is −0.40 + 15i across c and 14 + 14i along c. Depending on the polarisation, it reflects 50% across c and 44% along c, a contrast of 6 points.", "Between 0.5 and 5 eV, a small sphere of it in water absorbs with its most prominent peak at 3.52 eV, where its cross-section for each volume is 42 μm² per μm³ and ε is 0.61 + 5.7i. The sphere's plasmon needs ε₁ near −3.5 and a small ε₂.", "From 2.28 eV to 3.22 eV, ε₁ is negative for one polarisation and positive for another, and that is the widest of several such stretches. But to count as hyperbolic it has to be larger in size than ε₂ in both, and no such range is 0.05 eV wide. Within that stretch it comes nearest at 2.72 eV, where ε is 2.4 + 9.5i across c and −3.0 + 12i along c."]}, "run_times": {"this_property": ["r²SCAN single point with independent-particle optics (6 atoms, 576 k-points, 101 bands, k·p interpolation between the k-points): 64 s on 4 vCPUs (AMD EPYC)."]}}